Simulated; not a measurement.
{"property": "core-level binding energies and their shifts (XPS)", "surface": "bare NiAl(110)", "species": "SnCl4 (tin tetrachloride), after a reaction on the surface. It is split into Cl3Sn (bonded to the surface's Al and Ni) and Cl (bonded to the surface's Al and Ni). Within the adsorbate 1 Sn–Cl bond opened.", "structure_from": "r²SCAN+rVV10 in our DFT code relaxed it, after a search with a learned potential. That search was for the whole adsorbate and met this product on the way, so other products may lie lower, and the barrier to it wasn't calculated. In that functional it lies at -3.23 eV from the clean slab and the free adsorbate.", "series": ["Core levels of the products of the adsorption of the compounds MCl4 on bare NiAl(110), changing the central atom M", "Core levels of the products of the adsorption of SnCl4 on bare silicides and aluminides, changing the compound"], "slab": "The slab was cut from the bulk crystal, with 4 atomic layers. The lowest 2 are held at the bulk's places. Here its cell has 32 Ni, 32 Al, Sn and 4 Cl in all, on 0.92 nm², which makes 1.08 of the added species per nm².", "definition": "A binding energy is the energy that takes one electron out of that atom's core shell, with the other electrons relaxed and the nuclei held, as in the main line of an X-ray photoelectron spectrum (XPS). It counts from the Fermi level. For a shift from a gas, the clean face's work function is added. A shift is this line less the other, so that a positive one is a higher binding energy. Its initial-state part is the change in the depth of the shell's Kohn–Sham level without a hole, and its final-state part is the rest, which is negative where the hole is better screened. Satellites, multiplets and vibrations are left out.", "method": "Plane-wave PAW DFT in VASP 6.6.1, in r²SCAN, RPBE and PBEsol, all on that one structure, with a cutoff of 450 eV, real-space projectors, Gaussian smearing of 0.15 eV, a Γ-centred 3×3 mesh, and the Coulomb kernel cut off across the vacuum. The PAW files are Ni, Al_GW, Sn_d and Cl_GW. Each energy is the difference of two self-consistent total energies, with and without the hole (ΔSCF). The hole is spherical and has no spin, and the rest of the core is frozen. The runs have no spin. The electron goes to the Fermi level. Our own classical correction, for a charge and its mirror image with the calculated dipole, takes out the repulsion of the hole's periodic images. Charges are Bader's, from critic2, and count the hole's own. They're only a rough guide to a shift, since a hole makes its atom's basin swell, and the border between two atoms of one element moves easily. So a species' gain of Bader electrons overstates what the hole draws from the slab, most of all where its atom is bonded to the surface. A bond here is a distance within about 0.4 Å of the sum of two covalent radii.", "scale": "The calculation gives only differences, so each functional is made to match one measured line of each element, which no shift depends on: Sn 3d5/2 at 484.9 eV from the Fermi level in white tin (as given by the X-Ray Data Booklet); Cl 2p3/2 at 207.39 eV in HCl gas (as given by Beach, 1985); Ni 2p3/2 at 852.8 eV from the Fermi level in NiAl (as given by Hsu et al., 1988); Al 2p3/2 at 72.7 eV from the Fermi level in aluminium (as given by Preobrajenski et al., 2021).", "known_errors": "Our lab check was on faces of metals, clean and with atoms or small molecules. r²SCAN missed 19 measured shifts of the substrate's own top atoms by 0.07 eV on average, or 20% of their mean size (RPBE by 0.06 eV and PBEsol by 0.06 eV), and by 0.1 at most, and had the right sign in 15 of the 15 of 0.2 eV or more. It missed 34 binding energies by 0.20 eV on average, or 0.05% (RPBE by 0.26 eV and PBEsol by 0.27 eV), and by 0.7 at most. In a change of those from one species or surface to another it missed by 0.29 eV, or 23% of the changes' mean size. That met our own marks. It had no case like this one, with such a species on this sort of substrate, so these values' errors may be larger. The scale of Sn and Al is set in a metallic crystal, and carries over to other materials less well. On such scales r²SCAN's binding energies of gases were off from measurements by -0.1 to +0.1 eV for Sn, -1.2 to -0.3 eV for Ti, -1.1 to -0.3 eV for Cr, +0.3 to +0.4 eV for Fe and +0.2 to +0.9 eV for Co (at most 0.3%), and no other element was tested. A distance between such a line and another element's has that error too, and shifts between like compounds should be surer. On the molecules by which we chose the PAW files, r²SCAN's shifts differed on average from those of all-electron PySCF, whose whole core relaxes, by 0.03 eV for Sn (1%; 5 molecules; 0.17 eV in the final-state part alone), 0.09 eV for Cl (3%; 7 molecules; 0.03 eV in the final-state part alone), 0.08 eV for Ni (8%; 3 molecules; 0.23 eV in the final-state part alone) and 0.15 eV for Al (6%; 6 molecules; 0.09 eV in the final-state part alone). In tests on Al, Cu or Ru, a line moved by 0.02 eV on average and 0.07 at most with the holes twice as far apart, at the same coverage (6 holes, in PBEsol); by 0.01 eV on average and 0.02 at most with a finer k-mesh (6 holes, in PBEsol); by 0.04 eV on average and 0.14 at most with a cutoff of 600 eV and exact projectors (6 holes, in r²SCAN). At the top of a tall species the holes' distance moved one by 0.11 eV. No thicker slab of a metal was tested. No shift of a surface species from a free molecule was checked against measurements, and such a one also has the error of the face's vacuum level. The lines are for this coverage, and include the field of the species in the other cells. In three PBEsol tests outside metals, a quarter of the coverage moved a line by 0.14 to 0.37 eV, or 14 to 27% of the species' change to the vacuum level. A line also depends on its structure: bonds 0.02 Å shorter moved one molecule's Hf 4f by 0.22 eV.", "substrate": {"about": "Its own lines are of a hole in a supercell of 128 atoms of the bulk crystal, at the slab's calculated lattice. The scales' crystals have lattices of their own, so even a pure metal's line can differ a little from the one that sets its scale.", "binding_energy_eV": {"Ni 2p3/2": {"r²SCAN": 852.87, "RPBE": 852.87, "PBEsol": 852.87}, "Al 2p3/2": {"r²SCAN": 72.42, "RPBE": 72.48, "PBEsol": 72.46}}, "clean_face's_work_function_eV": {"r²SCAN": 4.83, "RPBE": 4.62, "PBEsol": 4.81}, "work_function_with_the_species_in_r²SCAN_eV": 4.98}, "lines": [{"line": "Sn 3d5/2", "atom": "Sn1", "which_is": "Sn in ClSn, bonded to Cl, and to Ni of the surface", "atoms_like_it_with_itself": 1, "bond_lengths_ang": {"Cl": [2.68], "surface Ni": [2.59]}, "height_over_the_clean_face's_outermost_heavy_atom_ang": 2.4, "binding_energy_eV": {"r²SCAN": 485.68, "RPBE": 485.6, "PBEsol": 485.59}, "shifts": [{"from": "free SnCl4's Sn bonded to 4 Cl", "eV": {"r²SCAN": -4.49, "RPBE": -4.45, "PBEsol": -4.32}, "initial-state_part_in_r²SCAN_eV": -1.69, "final-state_part_in_r²SCAN_eV": -2.8}], "in_r²SCAN": {"bader_charge_without_and_with_the_hole_e": [0.91, 0.81], "species'_gain_of_bader_electrons_with_the_hole": 1.01, "correction_for_the_hole's_images_already_included_eV": 0.0}}, {"line": "Cl 2p3/2", "atom": "Cl2", "which_is": "Cl, bonded to Al and 2 Ni of the surface", "atoms_like_it_with_itself": 1, "bond_lengths_ang": {"surface Al": [2.27], "surface Ni": [2.38, 2.55]}, "height_over_the_clean_face's_outermost_heavy_atom_ang": 1.7, "binding_energy_eV": {"r²SCAN": 198.87, "RPBE": 198.91, "PBEsol": 198.96}, "shifts": [{"from": "free SnCl4's Cl bonded to Sn", "eV": {"r²SCAN": -2.58, "RPBE": -2.63, "PBEsol": -2.49}, "initial-state_part_in_r²SCAN_eV": 0.25, "final-state_part_in_r²SCAN_eV": -2.83}], "in_r²SCAN": {"bader_charge_without_and_with_the_hole_e": [-0.7, -0.13], "species'_gain_of_bader_electrons_with_the_hole": 0.5, "correction_for_the_hole's_images_already_included_eV": 0.0}}, {"line": "Cl 2p3/2", "atom": "Cl3", "which_is": "Cl, bonded to Al of the surface", "atoms_like_it_with_itself": 2, "bond_lengths_ang": {"surface Al": [2.27]}, "height_over_the_clean_face's_outermost_heavy_atom_ang": 2.4, "binding_energy_eV": {"r²SCAN": 198.09, "RPBE": 198.16, "PBEsol": 198.19}, "shifts": [{"from": "free SnCl4's Cl bonded to Sn", "eV": {"r²SCAN": -3.36, "RPBE": -3.39, "PBEsol": -3.26}, "initial-state_part_in_r²SCAN_eV": -0.82, "final-state_part_in_r²SCAN_eV": -2.54}], "in_r²SCAN": {"bader_charge_without_and_with_the_hole_e": [-0.78, -0.1], "species'_gain_of_bader_electrons_with_the_hole": 0.5, "range_of_the_like_atoms'_initial-state_shifts_from_this_one_eV": [0.0, 0.09], "correction_for_the_hole's_images_already_included_eV": -0.02}}, {"line": "Cl 2p3/2", "atom": "Cl4", "which_is": "Cl in ClSn, bonded to Sn, and to Al of the surface", "atoms_like_it_with_itself": 1, "bond_lengths_ang": {"Sn": [2.68], "surface Al": [2.33]}, "height_over_the_clean_face's_outermost_heavy_atom_ang": 2.4, "binding_energy_eV": {"r²SCAN": 198.39, "RPBE": 198.42, "PBEsol": 198.47}, "shifts": [{"from": "free SnCl4's Cl bonded to Sn", "eV": {"r²SCAN": -3.06, "RPBE": -3.12, "PBEsol": -2.99}, "initial-state_part_in_r²SCAN_eV": -0.48, "final-state_part_in_r²SCAN_eV": -2.58}], "in_r²SCAN": {"bader_charge_without_and_with_the_hole_e": [-0.74, -0.1], "species'_gain_of_bader_electrons_with_the_hole": 0.56, "correction_for_the_hole's_images_already_included_eV": -0.02}}, {"line": "Ni 2p3/2", "atom": "Ni5", "which_is": "surface Ni bonded to 6 Al and 4 Ni, and to Cl of the species", "atoms_like_it_with_itself": 2, "bond_lengths_ang": {"Al": [2.38, 2.41, 2.47, 2.48, 2.57, 2.63], "Ni": [2.73, 2.79, 2.8, 2.84], "species Cl": [2.55]}, "height_over_the_clean_face's_outermost_heavy_atom_ang": -0.2, "binding_energy_eV": {"r²SCAN": 852.45, "RPBE": 852.45, "PBEsol": 852.45}, "shifts": [{"from": "the substrate's own line", "eV": {"r²SCAN": -0.42, "RPBE": -0.43, "PBEsol": -0.42}, "initial-state_part_in_r²SCAN_eV": -0.41, "final-state_part_in_r²SCAN_eV": -0.01}], "in_r²SCAN": {"bader_charge_without_and_with_the_hole_e": [-1.34, -0.59], "range_of_the_like_atoms'_initial-state_shifts_from_this_one_eV": [0.0, 0.06], "correction_for_the_hole's_images_already_included_eV": 0.0}}, {"line": "Al 2p3/2", "atom": "Al6", "which_is": "surface Al bonded to 6 Ni and 3 Al, and to Cl of the species", "atoms_like_it_with_itself": 4, "bond_lengths_ang": {"Ni": [2.48, 2.5, 2.51, 2.54, 2.66, 2.67], "Al": [2.86, 2.88, 3.01], "species Cl": [2.27]}, "height_over_the_clean_face's_outermost_heavy_atom_ang": 0.2, "binding_energy_eV": {"r²SCAN": 72.8, "RPBE": 72.84, "PBEsol": 72.83}, "shifts": [{"from": "the substrate's own line", "eV": {"r²SCAN": 0.38, "RPBE": 0.37, "PBEsol": 0.37}, "initial-state_part_in_r²SCAN_eV": 0.46, "final-state_part_in_r²SCAN_eV": -0.08}], "in_r²SCAN": {"bader_charge_without_and_with_the_hole_e": [1.81, 0.42], "range_of_the_like_atoms'_initial-state_shifts_from_this_one_eV": [-0.01, 0.16], "correction_for_the_hole's_images_already_included_eV": 0.0}}, {"line": "Ni 2p3/2", "atom": "Ni7", "which_is": "surface Ni bonded to 6 Al and 4 Ni, and to Sn of the species", "atoms_like_it_with_itself": 1, "bond_lengths_ang": {"Al": [2.39, 2.42, 2.42, 2.48, 2.5, 2.52], "Ni": [2.75, 2.76, 2.78, 3.02], "species Sn": [2.59]}, "height_over_the_clean_face's_outermost_heavy_atom_ang": -0.2, "binding_energy_eV": {"r²SCAN": 853.09, "RPBE": 853.04, "PBEsol": 853.02}, "shifts": [{"from": "the substrate's own line", "eV": {"r²SCAN": 0.22, "RPBE": 0.17, "PBEsol": 0.15}, "initial-state_part_in_r²SCAN_eV": 0.16, "final-state_part_in_r²SCAN_eV": 0.06}], "in_r²SCAN": {"bader_charge_without_and_with_the_hole_e": [-1.99, -1.22], "correction_for_the_hole's_images_already_included_eV": 0.0}}], "agreement_of_the_functionals": {"shifts_whose_sign_they_agree_on": 7, "shifts_whose_sign_they_disagree_on": 0, "their_mean_span": "0.09 eV, or 5% of the shifts' mean size"}, "clean_face's_top_atoms'_binding_energies_in_r²SCAN_eV": ["Al bonded to 6 Ni and 4 Al, 0.0 Å deep: 72.25", "Ni bonded to 6 Al and 4 Ni, 0.2 Å deep: 852.50", "Al bonded to 8 Ni and 6 Al, 2.1 Å deep: 72.27", "Ni bonded to 8 Al and 6 Ni, 2.1 Å deep: 852.83"], "structure": {"about": "In Å, with z along the outward normal. The atoms with lines are numbered, and the rest of the species and the slab's nearest atoms follow.", "cell_ang": [[11.43, 0.0, 0.0], [-5.715, 8.082, 0.0], [0.0, 0.0, 19.0]], "atoms": ["Sn1 0.00 0.00 0.00", "Cl2 1.58 -4.82 -0.70", "Cl3 1.97 2.08 0.00", "Cl4 2.09 -1.69 0.00", "Ni5 3.12 -4.10 -2.60", "Al6 1.68 1.93 -2.25", "Ni7 0.18 -0.05 -2.59", "Cl -1.45 -2.45 -0.04", "Al 1.68 -6.30 -2.43", "Al -1.19 -2.13 -2.27", "Al 1.70 -1.98 -2.28", "Al 4.53 -4.11 -4.52", "Ni 0.33 -4.10 -2.60", "Al -1.17 -0.08 -4.55", "Al 1.69 -4.12 -4.53", "Al 1.68 -0.08 -4.49", "Al -1.17 1.96 -2.49", "Al 4.59 -2.12 -2.43", "Ni 3.06 3.95 -2.66", "Ni 0.25 3.95 -2.64", "Ni 3.20 -0.06 -2.66", "Ni 0.27 1.93 -4.51", "Ni 3.08 1.95 -4.52", "Ni 3.08 -2.10 -4.45", "Ni 0.26 -2.10 -4.41", "Ni -2.59 -0.10 -2.65", "Ni 3.09 -6.14 -4.51", "Al 4.55 1.94 -2.50", "Al 1.67 3.98 -4.53", "Al 1.64 5.99 -2.44"]}, "run_times": ["the ground state of a slab in VASP, in PBEsol and then RPBE and then r²SCAN (69 atoms): 837 s on 16 vCPUs (Intel Xeon).", "a core hole of a slab in VASP, in PBEsol and then RPBE and then r²SCAN, 7 runs (69 atoms): 618 to 986 s each on 16 vCPUs (AMD EPYC, Intel Xeon)."]}